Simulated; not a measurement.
{"formula": "GeO2", "space_group": "P4_2/mnm", "property": "Seebeck coefficient against doping and temperature", "of": {"carriers": "electrons"}, "method": {"name": "Boltzmann equation at a constant relaxation time, on HSE06's bands with spin–orbit coupling, as our own script fitted them to its levels and r²SCAN's", "program": "The DFT code and BoltzTraP2 26.3.1"}, "notes": ["BoltzTraP2 interpolated the bands from 118 k-points that symmetry leaves distinct, and misses further points near the edges by about 1 meV.", "Each mass is that of one parabolic band with as many electrons and the same conductivity or Seebeck coefficient.", "The values without an axis are for grains of all orientations side by side.", "While one sign of carrier conducts, the coefficient depends on how the relaxation time changes with energy, and not on its length. The second set of values has scattering in proportion to the density of states, which in doped crystals missed measurements by more, nearly always falling short, and sometimes had the wrong sign.", "The highest power factor is sought among the dopings of 10¹⁷ to 10²¹ per cm³ that give the coefficient the carriers' own sign, and leave the Fermi level within 0.5 eV of the gap.", "Doping only moves the Fermi level in the static crystal's bands, which is crude at 10²¹ per cm³. Phonon drag and polarons are left out, and whether the crystal can be so doped or so heated isn't calculated.", "The remaining notes are on the crystal's structure and ground state.", "The gap in r²SCAN is typically 20 to 30% too narrow, by our tests."], "caution": "Some of these results are doubtful; see the notes after them.", "structure": {"cell": {"a": 4.411, "c": 2.87}, "sites": [["Ge", "2a", 0, 0, 0], ["O", "4f", 0.306, 0.306, 0]], "relaxed_in": "r²SCAN", "starting_structure": "a calculated one from the Materials Project"}, "values": {"net_doping_per_cm3": [1e+18, 1e+19, 1e+20, 1e+21], "seebeck_coefficient_microvolt_per_K": {"300 K": [-328, -148, -40, null], "600 K": [-418, -227, -77, null], "900 K": [-472, -277, -110, null]}, "seebeck_coefficient_with_scattering_by_density_of_states_microvolt_per_K": {"300 K": [-280, -110, -23, null], "600 K": [-369, -182, -47, null], "900 K": [-421, -228, -71, null]}, "seebeck_coefficient_by_axis_microvolt_per_K": {"a": {"300 K": [-328, -147, -40, null], "600 K": [-418, -226, -77, null], "900 K": [-472, -277, -110, null]}, "c": {"300 K": [-329, -148, -40, null], "600 K": [-418, -227, -77, null], "900 K": [-472, -277, -110, null]}}, "conductivity_over_relaxation_time_1e18_per_ohm_m_s": {"300 K": [0.1, 1.0, 9.2, null], "600 K": [0.098, 0.97, 9.1, null], "900 K": [0.095, 0.94, 8.9, null]}, "conductivity_over_relaxation_time_by_axis_1e18_per_ohm_m_s": {"a": {"300 K": [0.092, 0.91, 8.3, null], "600 K": [0.089, 0.88, 8.2, null], "900 K": [0.087, 0.86, 8.1, null]}, "c": {"300 K": [0.12, 1.2, 11, null], "600 K": [0.12, 1.1, 11, null], "900 K": [0.11, 1.1, 10, null]}}, "fermi_level_above_the_conduction_band_bottom_eV": {"300 K": [-0.03, 0.05, 0.27, null], "600 K": [-0.12, 0.01, 0.26, null], "900 K": [-0.23, -0.04, 0.24, null]}, "conductivity_mass_in_electron_masses": {"300 K": [0.28, 0.28, 0.31, null], "600 K": [0.29, 0.29, 0.31, null], "900 K": [0.3, 0.3, 0.32, null]}, "seebeck_mass_in_electron_masses": {"300 K": [0.28, 0.28, 0.29, null], "600 K": [0.28, 0.28, 0.29, null], "900 K": [0.28, 0.28, 0.29, null]}, "highest_power_factor_over_relaxation_time_1e10_W_per_m_K2_s": {"300 K": 2.2, "600 K": 6.1, "900 K": 11}, "doping_at_that_power_factor_per_cm3": {"300 K": 1e+19, "600 K": 4e+19, "900 K": 7e+19}, "seebeck_coefficient_at_that_power_factor_microvolt_per_K": {"300 K": -130, "600 K": -132, "900 K": -136}, "gap_of_these_bands_eV": 3.74}, "ground_state": {"method": "r²SCAN", "program": "dft", "energy_above_hull_meV_per_atom": 0, "magnetic_order": "none"}, "notes_on_the_results": {"notes": ["The bands are r²SCAN's, corrected by a fit to HSE06's own levels at 69 k-points. Near the edges the fit misses a point that is left out of it by about 1 meV, on average.", "The bands have a gap of 3.74 eV, against a gap of 2.52 eV in r²SCAN with spin–orbit coupling.", "Within 0.3 eV of their bottom, the conduction bands have minima at Γ (one valley).", "A null Seebeck coefficient at one doping is where the Fermi level would lie over 0.5 eV beyond the gap, which wasn't calculated.", "The remaining notes are on the crystal's structure and ground state.", "The crystal's relaxation began in space group Pnnm with 6 atoms in the primitive cell, and ended within 0.03 Å of the higher symmetry of space group P4_2/mnm."], "on_the_method": {"known_error": "In our only tests with gaps over 1 eV in r²SCAN, on three oxides and TiCoSb, whose gaps reach 2.2 eV, it fell short of all 14 measured coefficients, typically by a third."}}, "run_times": {"this_property": ["r²SCAN+SOC single point with band energies, 4 runs (6 atoms, 160 k-points): from 7 s (bands at 19 k-points) to 17 s (bands at 80 k-points) on 4 vCPUs, summing to 49 s.", "Gaussian-process model of a hybrid's correction to the bands, 3 runs: 1 s each on 4 vCPUs (AMD EPYC), summing to 3 s.", "HSE06+SOC single point with band energies, 2 runs (6 atoms, 108 k-points, light settings): 24 s (bands at 20 k-points) and 30 s (bands at 28 k-points) on 16 vCPUs (AMD EPYC).", "BoltzTraP2, band interpolation and Boltzmann transport (6 atoms, 4 bands, 118 irreducible k-points): 6 s on 4 vCPUs (AMD EPYC).", "BoltzTraP2, band interpolation and search for valleys (6 atoms, 4 bands, 118 irreducible k-points): 3 s on 4 vCPUs (AMD EPYC).", "Together these used 18 vCPU-minutes."]}}